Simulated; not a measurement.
{"formula": "Zn4MnSe4S", "space_group": "Imm2", "property": "electronic permittivity and Born charges", "method": {"name": "HSE06 perturbation theory, with the ions held, on the structure from r²SCAN, in its magnetic order and averaged over that order's domains", "program": "dft", "known_error": "In our tests of HSE06 on 15 magnetic insulators, beside four in which it gave no value or didn't finish, the electronic permittivity was typically 6% from the measured one, and no crystal's mean error was much over 10%, except in two compounds of Eu, whose values were 20 and 51% too high."}, "notes": ["The structure's stability wasn't tested in HSE06.", "The remaining notes are on the crystal's structure and ground state.", "r²SCAN can choose the wrong magnetic order, or give one to a crystal that really has none."], "caution": "Some of these results are doubtful; see the notes after them.", "structure": {"cell": {"a": 3.992, "b": 19.918, "c": 5.66}, "sites": [["Zn", "4d", 0, 0.2011, 0], ["Zn", "4d", 0, 0.4024, 0.0028], ["Mn", "2a", 0, 0, 0.0317], ["Se", "4d", 0, 0.1, 0.7536], ["Se", "4d", 0, 0.3017, 0.7516], ["S", "2b", 0, 0.5, 0.7696]], "relaxed_in": "r²SCAN", "starting_structure": "a calculated one, made by putting other elements into a structure from the Materials Project or the Crystallography Open Database and relaxing it with the learned potential PET-OMat"}, "values": {"electronic_permittivity": null, "refractive_index": null, "principal_refractive_indices": null, "birefringence": null, "reflectance_below_the_gap": null, "electronic_polarisability_Å3_per_formula_unit": null, "electronic_permittivity_tensor": null, "born_charges_e": null}, "ground_state": {"method": "r²SCAN", "program": "dft", "energy_above_hull_meV_per_atom": 13, "magnetic_order": "antiferromagnetic"}, "notes_on_the_results": {"notes": ["Those differ slightly, which adds to the error of any difference between the runs, and can by itself fail a check.", "The numbers that follow are only as calculated, and are too unsure to count as results. The response to a field didn't converge with the k-points of our usual mesh, and a run on a finer one gave no result.", "Electronic permittivity ε∞, with the ions held: 5.73 along a, 5.56 along b and 5.59 along c, with a mean of 5.62. Well below the gap and above the vibrations, the mean gives a refractive index of 2.372, and the birefringence is 0.036.", "Born charges in e, as means over directions: Zn1 +2.02, Zn2 +2.07, Mn +1.93, Se1 −1.97, Se2 −2.00, S −2.15.", "The remaining notes are on the crystal's structure and ground state.", "Without a U, the gap in r²SCAN of a compound with moments on an open d shell can be several times too narrow."]}, "run_times": {"this_property": ["HSE06 single point (20 atoms, 15 k-points, spin-polarised): 2.0 min on 16 vCPUs (Intel Xeon).", "HSE06 DFPT permittivity and Born charges with their ground state (20 atoms, 15 k-points, spin-polarised): 35 min on 32 vCPUs (Intel Xeon).", "PBEsol+U single point (20 atoms, 24 k-points, spin-polarised): 24 s on 4 vCPUs (AMD EPYC).", "PBEsol+U single point (20 atoms, 100 k-points, spin-polarised): 25 s on 16 vCPUs (AMD EPYC).", "PBEsol+U single point with band energies, 2 runs (20 atoms, 100 k-points, spin-polarised): 17 s (bands at 16 k-points) and 50 s (bands at 57 k-points) on 16 vCPUs (AMD EPYC).", "PBEsol+U DFPT permittivity and Born charges with their ground state (20 atoms, 15 k-points, spin-polarised): 5.2 min on 16 vCPUs (Intel Xeon).", "PBEsol+U DFPT permittivity and Born charges with their ground state (20 atoms, 64 k-points, 128-point k-mesh for the density and further k-points of its own for the field's response, spin-polarised): 3.8 min on 32 vCPUs (Intel Xeon).", "HSE06 DFPT permittivity and Born charges with their ground state, unfinished (20 atoms, 48 k-points, spin-polarised): 10 h on 32 vCPUs (Intel Xeon).", "Together these used 343 vCPU-hours."]}}